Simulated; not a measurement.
{"material": "NiSi₂ on InAlP₂(001)", "family": "semiconductors under one contact", "design": {"semiconductor": "InAlP2", "face": "(001)", "contact": "NiSi2"}, "name": "NiSi₂ on InAlP₂(001)", "semiconductor": "InAlP2", "semiconductor_face": "(001)", "contact": "NiSi2", "contact_structure": "fluorite type", "contact_space_group": "Fm-3m", "spin": "none, so any magnetic order is left out", "terminating_element": null, "segregated_element": null, "method": "Periodic cells of alternating semiconductor and contact, each with two interfaces and its own orientation of the contact, which takes the strain. The learned potential PET-MAD chose each cell's endings and arrangement. Our DFT code then relaxed all but the semiconductor's middle in r²SCAN (PAW, 480 eV). A barrier joins r²SCAN's Fermi level to the bulk's HSE06 band edges through the electrostatic potential in that middle, with spin–orbit coupling in the valence edge. It and the interface energy are means of the cell's two interfaces. The interface energy is against the bulk semiconductor and the strained contact, whose strain energy is the learned potential's, at the chemical potentials given, which are in the middle of any range that is left free, and against the pure element for any added atoms. That with no reservoir has each cell at the potentials that favour it least, of those that the two crystals allow with the difference between the two mixed elements held as given. A relaxation has settled once its forces are under 0.12 eV/Å and the next step promises under 0.03 eV, or once they are under 0.35 eV/Å and two steps have gained under 0.03 eV.", "check_against_measurements": {"summary": "The calculated electron barriers were compared with 84 published values, for cleanly laid metals and a few silicides on 16 semiconductors, and their difference between two semiconductors under one contact was 0.42 eV off (root mean square), or 0.38 eV without two partly finished cases. Diamond, SiC, GaN and ZnO were then set aside, as their barriers had been 0.6 to 1.2 eV off in separate checks of changing the contact, and on the other eleven it was 0.30 eV off, against 0.58 eV for predicting none, with barriers that were 0.16 eV too low on average, and nearly 0.4 eV on ZnS, ZnTe and CdTe. The difference between two contacts on one III–V crystal was worse than predicting none, and so was that between two nitrides or other such compounds on Si or Ge. On Ge, counting a later comparison, six of the seven contacts that were calculated under 0.35 eV measure 0.49 to 0.60. The ordered alloys, InAs, GaSb, AlSb, AlP, BP, BAs, BeTe, CdSe, the polar faces of CdS, compound contacts on any of these but Si and Ge, hole barriers, interface energies and the effect of changing the face are unchecked.", "properties": {"electron barrier": {"bar": "missed, with an error in a change of 0.42 eV, against a bar of 0.40 and 1.50 for predicting no change, once two partly finished cases are counted", "least_change_taken_as_resolved": "0.45 eV"}}, "failed": {"a barrier's change between two contacts on one III–V crystal": "an error in a change of 0.22 eV, against a bar of 0.40 and 0.17 for predicting no change", "a barrier's change between two nitrides or other such compounds on Si or Ge": "an error in a change of 0.36 eV, against a bar of 0.40 and 0.26 for predicting no change"}}, "notes": ["every interface is clean and at 0 K; the search lets the outer 3 to 4 Å of each crystal mix, which for a reactive metal can take up most or all of the contact, as that may be only 11 Å thick", "the search is short and can miss the lowest arrangement, and the barriers have no image lowering or band bending", "the k-mesh is shifted to leave out the zone's centre, so states at a band's very edge aren't sampled; a negative barrier means that the Fermi level lies in the band, and its size is rough", "VASP supplied the band edges' small steps from the k-mesh to the true extrema, and the spin–orbit shift", "the two mixed elements' chemical potentials differ as the energies of formation of InP and AlP do, or as nearly as the contact allows", "InAlP₂ is an ordered crystal, which stands for the alloy with equal parts"], "caution": "Some of these results are doubtful; see the notes after them.", "electron_barrier_eV": 1.22, "hole_barrier_eV": 1.01, "hse06_band_gap_eV": 2.23, "interface_energy_J_per_m2": 0.68, "interface_energy_with_no_reservoir_J_per_m2": 0.99, "values_are": "means over the cells", "cells_without_a_result": 0, "barrier_standard_error_eV": 0.18, "barrier_standard_error_is": "from these cells' scatter", "chemical_potentials_against_the_elements_eV": {"In": -0.36, "Al": -1.1, "P": -0.36, "Ni": -0.53, "Si": -0.26}, "cells": [{"contact_face": "(100)", "contact_strains_percent": [5.3, 5.3], "area_angstrom2": 64.4, "formula": "Al16In16Ni24P36Si40", "electron_barrier_eV": 1.4, "hole_barrier_eV": 0.84, "interface_energy_J_per_m2": 0.3, "k_mesh": [4, 4, 1], "largest_force_eV_per_angstrom": 0.056, "relaxation_settled": true, "thickest_mixed_layer_angstrom": 0.0, "contact_atoms": 64, "contact_atoms_over_3.6_angstrom_from_the_semiconductors": 48, "structure_from_the_learned_potential": {"lattice_angstrom": [[8.024, 0.0, 0.0], [0.0, 8.024, 0.0], [3.999, 3.982, 37.801]], "species": ["Ni", "Ni", "Ni", "Ni", "Si", "Si", "Si", "Si", "Si", "Si", "Si", "Si", "Ni", "Ni", "Ni", "Ni", "P", "P", "P", "P", "In", "In", "In", "In", "P", "P", "P", "P", "Al", "Al", "Al", "Al", "P", "P", "P", "P", "In", "In", "In", "In", "P", "P", "P", "P", "Al", "Al", "Al", "Al", "P", "P", "P", "P", "In", "In", "In", "In", "P", "P", "P", "P", "Al", "Al", "Al", "Al", "P", "P", "P", "P", "In", "In", "In", "In", "P", "P", "P", "P", "Al", "Al", "Al", "Al", "P", "P", "P", "P", "Ni", "Ni", "Ni", "Ni", "Si", "Si", "Si", "Si", "Si", "Si", "Si", "Si", "Ni", "Ni", "Ni", "Ni", "Si", "Si", "Si", "Si", "Si", "Si", "Si", "Si", "Ni", "Ni", "Ni", "Ni", "Si", "Si", "Si", "Si", "Si", "Si", "Si", "Si", "Ni", "Ni", "Ni", "Ni", "Si", "Si", "Si", "Si", "Si", "Si", "Si", "Si"], "cartesian_positions_angstrom": [[6.029, 6.024, -15.111], [6.029, 2.013, -15.111], [2.017, 6.024, -15.111], [2.017, 2.013, -15.111], [6.03, 4.018, -13.784], [6.03, 8.03, -13.784], [2.018, 4.018, -13.784], [2.018, 8.03, -13.784], [0.01, 6.026, -13.742], [4.022, 6.026, -13.742], [0.01, 2.015, -13.742], [4.022, 2.015, -13.742], [4.026, 4.021, -12.643], [0.014, 4.021, -12.643], [0.014, 0.009, -12.643], [4.026, 0.009, -12.643], [2.025, 4.022, -11.392], [6.037, 4.022, -11.392], [6.037, 0.01, -11.392], [2.025, 0.01, -11.392], [2.003, 6.029, -9.86], [2.003, 2.018, -9.86], [6.015, 6.029, -9.86], [6.015, 2.018, -9.86], [8.023, 6.024, -8.285], [8.023, 2.012, -8.285], [4.011, 2.012, -8.285], [4.011, 6.024, -8.285], [4.016, 8.03, -6.995], [4.016, 4.018, -6.995], [8.027, 0.006, -6.995], [0.004, 4.018, -6.995], [6.022, 0.0, -5.694], [6.022, 4.012, -5.694], [2.01, 0.0, -5.694], [2.01, 4.012, -5.694], [6.018, 6.018, -4.14], [6.018, 2.006, -4.14], [2.006, 6.018, -4.14], [2.006, 2.006, -4.14], [0.0, 6.018, -2.588], [0.0, 2.006, -2.588], [4.012, 6.018, -2.588], [4.012, 2.006, -2.588], [0.0, 0.0, -1.294], [8.024, 4.012, -1.294], [4.012, 8.024, -1.294], [4.012, 4.012, -1.294], [6.018, 0.0, 0.0], [6.018, 4.012, 0.0], [2.006, 0.0, 0.0], [2.006, 4.012, 0.0], [6.018, 6.018, 1.552], [6.018, 2.006, 1.552], [2.006, 6.018, 1.552], [2.006, 2.006, 1.552], [0.0, 6.018, 3.104], [0.0, 2.006, 3.104], [4.012, 6.018, 3.104], [4.012, 2.006, 3.104], [0.0, 0.0, 4.398], [8.024, 4.012, 4.398], [4.012, 8.024, 4.398], [4.012, 4.012, 4.398], [6.018, -0.007, 5.69], [6.018, 4.005, 5.689], [2.006, -0.006, 5.69], [2.006, 4.005, 5.689], [6.014, 6.011, 7.254], [2.002, 6.011, 7.254], [6.014, 2.0, 7.254], [2.002, 2.0, 7.254], [8.021, 6.007, 8.804], [4.009, 6.007, 8.805], [4.009, 1.994, 8.804], [8.021, 1.994, 8.804], [4.008, 4.001, 10.11], [8.02, 8.013, 10.111], [8.02, 4.001, 10.11], [4.008, 8.013, 10.111], [6.014, 3.991, 11.389], [2.002, 8.003, 11.389], [6.014, 8.003, 11.389], [2.002, 3.991, 11.389], [6.011, 5.996, 12.665], [6.011, 1.984, 12.665], [1.999, 5.996, 12.665], [1.999, 1.984, 12.665], [8.015, 1.99, 13.76], [4.003, 6.002, 13.76], [4.003, 1.99, 13.76], [8.015, 6.002, 13.76], [6.016, 8.002, 13.792], [6.016, 3.991, 13.792], [2.004, 3.991, 13.792], [2.004, 8.002, 13.792], [8.023, 3.995, 15.127], [4.011, 8.007, 15.127], [4.011, 3.995, 15.127], [8.023, 8.007, 15.127], [8.021, 6.0, 16.329], [8.021, 1.988, 16.329], [4.009, 6.0, 16.329], [4.009, 1.988, 16.329], [2.005, 3.993, 16.37], [2.005, 8.005, 16.37], [6.017, 3.993, 16.37], [6.017, 8.005, 16.37], [6.016, 1.986, 17.641], [6.016, 5.998, 17.641], [2.005, 1.986, 17.641], [2.005, 5.998, 17.641], [6.016, 3.993, 18.905], [6.016, 8.005, 18.905], [2.004, 3.993, 18.905], [2.004, 8.005, 18.905], [8.024, 1.985, 18.906], [8.024, 5.997, 18.906], [4.012, 1.985, 18.906], [4.012, 5.997, 18.906], [4.011, 8.001, 20.174], [4.011, 3.99, 20.174], [8.022, 8.001, 20.174], [8.022, 3.99, 20.174], [4.01, 1.984, 21.483], [4.01, 5.996, 21.483], [8.022, 1.984, 21.483], [8.022, 5.996, 21.483], [6.017, 8.002, 21.441], [6.017, 3.99, 21.441], [2.005, 8.002, 21.441], [2.005, 3.99, 21.441]]}, "structure_relaxed_in_r2scan": {"lattice_angstrom": [[8.024, 0.0, 0.0], [0.0, 8.024, 0.0], [4.003, 3.987, 37.751]], "species": ["Ni", "Ni", "Ni", "Ni", "Si", "Si", "Si", "Si", "Si", "Si", "Si", "Si", "Ni", "Ni", "Ni", "Ni", "P", "P", "P", "P", "In", "In", "In", "In", "P", "P", "P", "P", "Al", "Al", "Al", "Al", "P", "P", "P", "P", "In", "In", "In", "In", "P", "P", "P", "P", "Al", "Al", "Al", "Al", "P", "P", "P", "P", "In", "In", "In", "In", "P", "P", "P", "P", "Al", "Al", "Al", "Al", "P", "P", "P", "P", "In", "In", "In", "In", "P", "P", "P", "P", "Al", "Al", "Al", "Al", "P", "P", "P", "P", "Ni", "Ni", "Ni", "Ni", "Si", "Si", "Si", "Si", "Si", "Si", "Si", "Si", "Ni", "Ni", "Ni", "Ni", "Si", "Si", "Si", "Si", "Si", "Si", "Si", "Si", "Ni", "Ni", "Ni", "Ni", "Si", "Si", "Si", "Si", "Si", "Si", "Si", "Si", "Ni", "Ni", "Ni", "Ni", "Si", "Si", "Si", "Si", "Si", "Si", "Si", "Si"], "cartesian_positions_angstrom": [[6.026, 6.024, -15.113], [6.026, 2.012, -15.113], [2.014, 6.024, -15.113], [2.014, 2.012, -15.113], [6.027, 4.018, -13.8], [6.027, 8.029, -13.8], [2.016, 4.018, -13.8], [2.016, 8.029, -13.8], [0.008, 6.024, -13.787], [4.02, 6.024, -13.787], [0.008, 2.012, -13.787], [4.02, 2.012, -13.787], [4.021, 4.018, -12.648], [0.01, 4.018, -12.648], [0.01, 0.006, -12.648], [4.021, 0.006, -12.648], [2.015, 4.018, -11.393], [6.027, 4.018, -11.393], [6.027, 0.006, -11.393], [2.015, 0.006, -11.393], [2.009, 6.024, -9.853], [2.009, 2.012, -9.853], [6.021, 6.024, -9.853], [6.021, 2.012, -9.853], [8.026, 6.021, -8.296], [8.026, 2.009, -8.296], [4.014, 2.009, -8.296], [4.015, 6.021, -8.296], [4.015, 8.026, -6.995], [4.015, 4.015, -6.995], [8.026, 0.003, -6.995], [0.003, 4.015, -6.995], [6.02, 0.001, -5.693], [6.02, 4.012, -5.693], [2.008, 0.001, -5.693], [2.008, 4.012, -5.693], [6.018, 6.018, -4.14], [6.018, 2.006, -4.14], [2.006, 6.018, -4.14], [2.006, 2.006, -4.14], [0.0, 6.018, -2.588], [0.0, 2.006, -2.588], [4.012, 6.018, -2.588], [4.012, 2.006, -2.588], [0.0, 0.0, -1.294], [8.024, 4.012, -1.294], [4.012, 8.024, -1.294], [4.012, 4.012, -1.294], [6.018, 0.0, 0.0], [6.018, 4.012, 0.0], [2.006, 0.0, 0.0], [2.006, 4.012, 0.0], [6.018, 6.018, 1.552], [6.018, 2.006, 1.552], [2.006, 6.018, 1.552], [2.006, 2.006, 1.552], [0.0, 6.018, 3.104], [0.0, 2.006, 3.104], [4.012, 6.018, 3.104], [4.012, 2.006, 3.104], [0.0, 0.0, 4.398], [8.024, 4.012, 4.398], [4.012, 8.024, 4.398], [4.012, 4.012, 4.398], [6.017, -0.004, 5.7], [6.017, 4.007, 5.7], [2.006, -0.004, 5.7], [2.006, 4.007, 5.7], [6.016, 6.013, 7.253], [2.004, 6.013, 7.253], [6.016, 2.0, 7.253], [2.004, 2.0, 7.253], [8.022, 6.008, 8.808], [4.01, 6.008, 8.808], [4.01, 1.996, 8.808], [8.022, 1.996, 8.808], [4.009, 4.001, 10.114], [8.021, 8.013, 10.113], [8.021, 4.001, 10.114], [4.009, 8.013, 10.113], [6.015, 3.996, 11.403], [2.003, 8.008, 11.403], [6.015, 8.008, 11.403], [2.003, 3.996, 11.403], [6.016, 6.002, 12.683], [6.016, 1.99, 12.683], [2.004, 6.002, 12.683], [2.004, 1.99, 12.683], [8.022, 1.989, 13.824], [4.01, 6.0, 13.824], [4.01, 1.989, 13.824], [8.022, 6.0, 13.824], [6.017, 8.008, 13.819], [6.017, 3.996, 13.819], [2.005, 3.996, 13.819], [2.005, 8.008, 13.819], [8.022, 3.994, 15.14], [4.011, 8.006, 15.14], [4.011, 3.994, 15.14], [8.022, 8.006, 15.14], [8.022, 6.0, 16.361], [8.022, 1.988, 16.361], [4.011, 6.0, 16.361], [4.011, 1.988, 16.361], [2.005, 3.993, 16.386], [2.005, 8.005, 16.386], [6.016, 3.993, 16.386], [6.016, 8.005, 16.386], [6.016, 1.987, 17.645], [6.016, 5.999, 17.645], [2.005, 1.987, 17.645], [2.005, 5.999, 17.645], [6.017, 3.993, 18.892], [6.017, 8.005, 18.892], [2.005, 3.993, 18.892], [2.005, 8.005, 18.892], [8.022, 1.987, 18.892], [8.022, 5.999, 18.892], [4.01, 1.987, 18.892], [4.01, 5.999, 18.892], [4.011, 8.004, 20.14], [4.011, 3.993, 20.14], [8.023, 8.005, 20.14], [8.023, 3.993, 20.14], [4.011, 1.987, 21.423], [4.011, 5.999, 21.423], [8.023, 1.987, 21.423], [8.023, 5.999, 21.423], [6.017, 8.004, 21.394], [6.017, 3.992, 21.394], [2.005, 8.004, 21.394], [2.005, 3.992, 21.394]]}}, {"contact_face": "(110)", "contact_strains_percent": [5.3, -0.7], "area_angstrom2": 64.4, "formula": "Al16In17Ni22P34Si40", "electron_barrier_eV": 1.05, "hole_barrier_eV": 1.19, "interface_energy_J_per_m2": 1.07, "rough_electron_barriers_at_the_semiconductors_upper_and_lower_faces_from_the_field_in_its_middle_eV": [0.88, 1.21], "k_mesh": [6, 2, 1], "largest_force_eV_per_angstrom": 0.096, "relaxation_settled": true, "thickest_mixed_layer_angstrom": 0.1, "contact_atoms": 62, "contact_atoms_over_3.6_angstrom_from_the_semiconductors": 38, "structure_from_the_learned_potential": {"lattice_angstrom": [[4.012, 4.012, 0.0], [-8.024, 8.024, 0.0], [1.132, -1.198, 36.785]], "species": ["Ni", "Si", "Si", "Si", "Ni", "Si", "Ni", "Si", "Si", "Ni", "Si", "Ni", "Si", "Si", "Ni", "Si", "Si", "In", "P", "P", "In", "In", "In", "In", "P", "P", "P", "P", "Al", "Al", "Al", "Al", "P", "P", "P", "P", "In", "In", "In", "In", "P", "P", "P", "P", "Al", "Al", "Al", "Al", "P", "P", "P", "P", "In", "In", "In", "In", "P", "P", "P", "P", "Al", "Al", "Al", "Al", "P", "P", "P", "P", "In", "In", "In", "In", "P", "P", "P", "P", "Al", "Al", "Al", "Al", "P", "Ni", "P", "P", "P", "Si", "Ni", "Si", "Si", "Ni", "Si", "Ni", "Si", "Si", "Si", "Si", "Si", "Ni", "Ni", "Ni", "Si", "Si", "Si", "Si", "Si", "Si", "Si", "Si", "Ni", "Ni", "Ni", "Si", "Si", "Si", "Si", "Si", "Si", "Ni", "Ni", "Ni", "Si", "Si", "Si", "Si", "Si", "Si", "Ni", "Ni", "Ni"], "cartesian_positions_angstrom": [[-1.242, 5.123, -14.638], [-3.526, 5.479, -14.585], [-6.27, 8.189, -14.569], [-4.336, 10.17, -14.569], [-3.938, 7.832, -14.574], [-1.58, 7.469, -14.566], [1.404, 2.488, -14.51], [-0.948, 2.802, -14.472], [1.13, 4.824, -14.456], [-3.324, 11.15, -12.84], [-2.861, 8.876, -12.806], [-4.549, 4.562, -12.818], [-4.962, 6.806, -12.783], [0.378, 1.424, -12.679], [-1.844, 1.816, -12.588], [-2.314, 4.113, -12.612], [2.436, 3.492, -12.487], [-0.342, 5.971, -12.275], [-5.999, 7.794, -11.099], [-1.938, 7.889, -11.037], [2.03, 2.192, -10.109], [-1.991, 2.41, -10.014], [-2.092, 5.457, -9.788], [-2.002, 9.885, -9.459], [0.03, 2.053, -8.44], [0.038, 6.027, -8.356], [-4.171, 10.05, -8.256], [-3.937, 6.002, -8.112], [0.057, 4.024, -7.057], [-0.025, 0.067, -7.051], [0.016, 7.96, -6.938], [-4.048, 8.061, -6.932], [-2.012, 8.028, -5.679], [-6.07, 8.023, -5.696], [2.018, 4.025, -5.705], [-1.948, 3.997, -5.706], [-2.006, 6.018, -4.14], [-2.006, 10.03, -4.14], [2.006, 2.006, -4.14], [2.006, 6.018, -4.14], [0.0, 6.018, -2.588], [-4.012, 6.018, -2.588], [-4.012, 10.03, -2.588], [0.0, 2.006, -2.588], [0.0, 8.024, -1.294], [-4.012, 8.024, -1.294], [0.0, 0.0, -1.294], [0.0, 4.012, -1.294], [-2.006, 8.024, 0.0], [-6.018, 8.024, 0.0], [2.006, 4.012, 0.0], [-2.006, 4.012, 0.0], [-2.006, 6.018, 1.552], [-2.006, 10.03, 1.552], [2.006, 2.006, 1.552], [2.006, 6.018, 1.552], [0.0, 6.018, 3.104], [-4.012, 6.018, 3.104], [-4.012, 10.03, 3.104], [0.0, 2.006, 3.104], [0.0, 8.024, 4.398], [-4.012, 8.024, 4.398], [0.0, 0.0, 4.398], [0.0, 4.012, 4.398], [-1.985, 7.97, 5.683], [-6.036, 8.045, 5.668], [1.99, 4.044, 5.727], [-1.993, 3.987, 5.724], [-5.973, 6.01, 7.144], [1.89, 2.013, 7.232], [-1.915, 5.988, 7.277], [1.963, 6.029, 7.334], [-4.029, 9.943, 8.588], [-3.985, 6.023, 8.715], [-0.043, 2.055, 8.95], [0.024, 6.013, 8.982], [-4.035, 11.883, 9.883], [-3.956, 8.034, 9.979], [-0.128, 8.13, 10.127], [-0.115, 4.058, 10.44], [-6.016, 7.729, 11.078], [0.601, 1.817, 11.363], [-2.099, 8.382, 11.399], [2.251, 3.353, 11.426], [-2.256, 4.566, 11.518], [-1.788, 6.574, 12.662], [-2.319, 10.142, 12.793], [-0.909, 2.999, 12.804], [0.798, 4.877, 12.829], [0.753, 7.087, 12.948], [-4.491, 10.456, 13.076], [3.082, 4.764, 13.116], [-6.656, 8.396, 13.091], [-5.075, 6.909, 14.608], [-3.045, 8.944, 14.654], [-2.502, 4.284, 14.747], [-0.388, 6.34, 14.756], [-2.728, 6.628, 14.764], [-5.486, 9.328, 14.797], [-0.122, 3.974, 14.832], [2.177, 3.641, 14.879], [0.184, 1.678, 14.913], [-3.778, 5.64, 16.584], [-6.448, 8.27, 16.625], [-1.167, 2.97, 16.662], [-4.418, 10.299, 16.629], [0.892, 4.989, 16.679], [-1.78, 7.642, 16.602], [3.228, 4.619, 16.727], [0.544, 7.311, 16.707], [-2.098, 9.979, 16.608], [-3.116, 8.97, 18.48], [2.21, 3.596, 18.54], [-0.481, 6.28, 18.509], [0.248, 1.624, 18.534], [-2.439, 4.328, 18.519], [-5.121, 6.968, 18.484], [-0.119, 3.951, 18.52], [-2.797, 6.642, 18.508], [-5.448, 9.299, 18.516], [-6.469, 8.307, 20.392], [-1.14, 2.908, 20.368], [-3.817, 5.617, 20.363], [0.923, 4.972, 20.381], [-1.776, 7.647, 20.372], [-4.473, 10.318, 20.405], [0.545, 7.302, 20.344], [-2.132, 9.982, 20.349], [3.243, 4.612, 20.394]]}, "structure_relaxed_in_r2scan": {"lattice_angstrom": [[4.012, 4.012, 0.0], [-8.024, 8.024, 0.0], [1.142, -1.167, 36.748]], "species": ["Ni", "Si", "Si", "Si", "Ni", "Si", "Ni", "Si", "Si", "Ni", "Si", "Ni", "Si", "Si", "Ni", "Si", "Si", "In", "P", "P", "In", "In", "In", "In", "P", "P", "P", "P", "Al", "Al", "Al", "Al", "P", "P", "P", "P", "In", "In", "In", "In", "P", "P", "P", "P", "Al", "Al", "Al", "Al", "P", "P", "P", "P", "In", "In", "In", "In", "P", "P", "P", "P", "Al", "Al", "Al", "Al", "P", "P", "P", "P", "In", "In", "In", "In", "P", "P", "P", "P", "Al", "Al", "Al", "Al", "P", "Ni", "P", "P", "P", "Si", "Ni", "Si", "Si", "Ni", "Si", "Ni", "Si", "Si", "Si", "Si", "Si", "Ni", "Ni", "Ni", "Si", "Si", "Si", "Si", "Si", "Si", "Si", "Si", "Ni", "Ni", "Ni", "Si", "Si", "Si", "Si", "Si", "Si", "Ni", "Ni", "Ni", "Si", "Si", "Si", "Si", "Si", "Si", "Ni", "Ni", "Ni"], "cartesian_positions_angstrom": [[-1.235, 5.129, -14.612], [-3.52, 5.48, -14.565], [-6.27, 8.15, -14.563], [-4.352, 10.109, -14.579], [-3.932, 7.805, -14.604], [-1.572, 7.471, -14.537], [1.397, 2.441, -14.446], [-0.931, 2.815, -14.434], [1.123, 4.78, -14.415], [-3.337, 11.071, -12.872], [-2.878, 8.849, -12.8], [-4.542, 4.576, -12.795], [-4.972, 6.805, -12.78], [0.38, 1.299, -12.626], [-1.816, 1.803, -12.598], [-2.302, 4.114, -12.573], [2.454, 3.497, -12.461], [-0.313, 6.004, -12.28], [-6.05, 7.888, -11.139], [-1.931, 7.904, -11.019], [2.059, 2.289, -10.074], [-1.979, 2.379, -10.024], [-2.095, 5.456, -9.797], [-2.02, 9.936, -9.486], [0.036, 2.058, -8.436], [0.031, 6.012, -8.365], [-4.158, 10.055, -8.234], [-3.954, 6.008, -8.134], [0.045, 4.02, -7.051], [-0.015, 0.072, -7.037], [0.003, 7.96, -6.959], [-4.04, 8.053, -6.932], [-2.011, 8.027, -5.677], [-6.06, 8.027, -5.689], [2.015, 4.026, -5.702], [-1.966, 4.001, -5.708], [-2.006, 6.018, -4.14], [-2.006, 10.03, -4.14], [2.006, 2.006, -4.14], [2.006, 6.018, -4.14], [0.0, 6.018, -2.588], [-4.012, 6.018, -2.588], [-4.012, 10.03, -2.588], [0.0, 2.006, -2.588], [0.0, 8.024, -1.294], [-4.012, 8.024, -1.294], [0.0, 0.0, -1.294], [0.0, 4.012, -1.294], [-2.006, 8.024, 0.0], [-6.018, 8.024, 0.0], [2.006, 4.012, 0.0], [-2.006, 4.012, 0.0], [-2.006, 6.018, 1.552], [-2.006, 10.03, 1.552], [2.006, 2.006, 1.552], [2.006, 6.018, 1.552], [0.0, 6.018, 3.104], [-4.012, 6.018, 3.104], [-4.012, 10.03, 3.104], [0.0, 2.006, 3.104], [0.0, 8.024, 4.398], [-4.012, 8.024, 4.398], [0.0, 0.0, 4.398], [0.0, 4.012, 4.398], [-1.986, 7.974, 5.683], [-6.033, 8.041, 5.67], [1.994, 4.042, 5.721], [-1.993, 3.987, 5.722], [-5.973, 6.006, 7.151], [1.895, 2.012, 7.233], [-1.918, 5.986, 7.278], [1.975, 6.025, 7.334], [-4.026, 9.95, 8.595], [-3.984, 6.014, 8.724], [-0.03, 2.052, 8.948], [0.023, 6.011, 8.971], [-4.044, 11.892, 9.895], [-3.959, 8.032, 9.984], [-0.128, 8.109, 10.13], [-0.103, 4.053, 10.405], [-6.028, 7.743, 11.068], [0.604, 1.836, 11.366], [-2.095, 8.374, 11.397], [2.233, 3.393, 11.4], [-2.235, 4.552, 11.505], [-1.784, 6.57, 12.668], [-2.329, 10.144, 12.798], [-0.931, 3.008, 12.775], [0.812, 4.921, 12.832], [0.678, 7.125, 12.991], [-4.509, 10.433, 13.034], [3.103, 4.756, 13.12], [-6.642, 8.404, 13.086], [-5.066, 6.914, 14.597], [-3.067, 8.94, 14.651], [-2.512, 4.272, 14.777], [-0.406, 6.343, 14.804], [-2.731, 6.616, 14.785], [-5.504, 9.35, 14.814], [-0.134, 3.979, 14.81], [2.175, 3.657, 14.874], [0.168, 1.672, 14.926], [-3.8, 5.627, 16.588], [-6.459, 8.276, 16.632], [-1.168, 2.961, 16.666], [-4.423, 10.31, 16.631], [0.893, 4.989, 16.68], [-1.773, 7.659, 16.6], [3.218, 4.616, 16.737], [0.553, 7.303, 16.739], [-2.11, 9.981, 16.612], [-3.127, 8.973, 18.47], [2.213, 3.595, 18.556], [-0.5, 6.265, 18.51], [0.254, 1.614, 18.54], [-2.434, 4.349, 18.522], [-5.114, 6.981, 18.466], [-0.12, 3.943, 18.536], [-2.801, 6.654, 18.494], [-5.446, 9.3, 18.528], [-6.477, 8.298, 20.406], [-1.148, 2.904, 20.393], [-3.83, 5.61, 20.344], [0.945, 5.002, 20.389], [-1.757, 7.674, 20.352], [-4.464, 10.32, 20.422], [0.551, 7.306, 20.312], [-2.133, 9.991, 20.309], [3.25, 4.612, 20.396]]}}], "notes_on_the_results": {"notes": ["in cell 1 the two interfaces together are rich in the semiconductor's anions, as the search could choose among a face's endings and add atoms; a real contact with fewer to draw on could have another barrier", "the search could add or remove atoms at the chemical potentials given, as if from a reservoir, and the interface energy includes what that gained; had the two crystals been their only source, with pure elements left over or the alloy's proportions shifted, the same cells would give 0.99 J/m², or less if those elements reacted in turn", "along (001) this ordered alloy is a stack of pure planes, and the search tried only three of each face's four endings, so which parent compound's layer meets the contact, and a surplus of up to a plane, may come from that limit or from only a slight preference"]}, "run_times": ["structure search with the learned potential PET-MAD, 5 runs (129 to 212 atoms): 459 to 733 s each on 16 vCPUs (AMD EPYC, Intel Xeon).", "r²SCAN relaxation in our DFT code, 2 runs (129 to 132 atoms): 58 to 64 s each on 16 vCPUs (AMD EPYC).", "r²SCAN single point in our DFT code (132 atoms): 524 s on 16 vCPUs (AMD EPYC).", "r²SCAN single point in our DFT code (129 atoms): 118 s on 16 vCPUs (AMD EPYC)."]}